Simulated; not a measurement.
{"formula": "Cu2CdSiTe4", "space_group": "I-42m", "property": "electronic permittivity and Born charges", "method": {"name": "HSE06 perturbation theory, with the ions held, on the structure from r²SCAN+rVV10", "program": "dft", "known_error": "In our tests of HSE06 on 19 crystals without moments, the electronic permittivity was typically 2% from the measured one, and at worst 35% too low."}, "notes": ["The structure's stability wasn't tested in HSE06.", "The values leave out spin–orbit coupling.", "The remaining notes are on the crystal's structure and ground state.", "r²SCAN+rVV10 puts Cu's and Ag's filled d levels too high, so such a compound's gap is typically 0.6 to 1.1 eV too narrow, and can close.", "With spin–orbit coupling a gap in r²SCAN+rVV10 is usually too narrow, so it needn't be nearer the real one than the gap without."], "caution": "Some of these results are doubtful; see the notes after them.", "values": {"electronic_permittivity": null, "refractive_index": null, "principal_refractive_indices": null, "birefringence": null, "reflectance_below_the_gap": null, "electronic_polarisability_Å3_per_formula_unit": null, "electronic_permittivity_tensor": null, "born_charges_e": null}, "structure": {"cell": {"a": 6.117, "c": 11.784}, "sites": [["Cu", "4d", 0, 0.5, 0.25], ["Cd", "2a", 0, 0, 0], ["Si", "2b", 0, 0, 0.5], ["Te", "8i", 0.2299, 0.2299, 0.3651]], "relaxed_in": "r²SCAN+rVV10", "starting_structure": "a calculated one from the Materials Project"}, "ground_state": {"method": "r²SCAN+rVV10", "program": "dft", "energy_above_hull_meV_per_atom": 6, "magnetic_order": "none"}, "notes_on_the_results": {"notes": ["The numbers that follow are only as calculated, and are too unsure to count as results. The response to a field didn't converge with the k-points of our usual mesh, and no finer one was run.", "Electronic permittivity ε∞, with the ions held: 8.43 in the plane of a and b and 8.66 along c, with a mean of 8.50. Well below the gap and above the vibrations, the mean gives a refractive index of 2.916, and the birefringence is 0.040, with the higher index for a field along c.", "Born charges in e, as means over directions: Cu +0.81, Cd +2.33 (principal values +1.88, +2.55 and +2.55), Si +2.13, Te −1.52 (principal values −2.12, −1.40 and −1.04).", "Where the gap without exact exchange is narrow or closed, as it is here, HSE06's electronic permittivity can be far off."]}, "run_times": {"this_property": ["HSE06 single point (8 atoms, 36 k-points): 31 s on 16 vCPUs (AMD EPYC).", "HSE06 DFPT permittivity and Born charges with their ground state (8 atoms, 36 k-points): 8.4 min on 16 vCPUs (AMD EPYC).", "Together these used 2.4 vCPU-hours."]}}